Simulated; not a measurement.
{"formula": "RbScF4", "space_group": "Cmcm", "property": "spin–orbit splittings at the band edges", "method": {"name": "r²SCAN with spin–orbit coupling", "program": "dft", "known_error": "In our tests on 11 semiconductors with no atom heavier than tellurium, r²SCAN's split-off energies were typically 5% under the measured ones (in Carrier and Wei, arXiv:cond-mat/0403409), while its gaps are usually too narrow, and its spin splittings have had only one test against measurement (Sakano et al., arXiv:1205.3005)."}, "notes": ["The bands, and so the gap, were made self-consistent with spin–orbit coupling, with no atom moved.", "The crystal has an inversion, which with time reversal keeps every level twofold, so no band's spins are split.", "Coordinates of k are in the reciprocal axes of the conventional cell.", "The remaining notes are on the crystal's structure and ground state.", "The gap of a halide in r²SCAN is typically 25 to 35% too narrow, by our tests."], "structure": {"cell": {"a": 4.096, "b": 12.988, "c": 7.993}, "sites": [["Rb", "4c", 0, 0.2692, 0.25], ["Sc", "4a", 0, 0, 0], ["F", "4b", 0, 0.5, 0], ["F", "4c", 0, 0.0345, 0.25], ["F", "8f", 0, 0.1487, 0.5488]], "relaxed_in": "r²SCAN", "starting_structure": "a calculated one from the Materials Project"}, "values": {"r²SCAN_gap_without_the_coupling_eV": 6.76, "r²SCAN_gap_with_the_coupling_eV": 6.75, "valence_top_at": "near k = (0.51, 0, 0.02)", "conduction_bottom_at": "zone-boundary point k = (0, 1, 0)", "valence_spin_splitting_meV": 0, "valence_spin_splitting_coefficient_α_eV_Å": 0, "conduction_spin_splitting_meV": 0, "conduction_spin_splitting_coefficient_α_eV_Å": 0}, "ground_state": {"method": "r²SCAN", "program": "dft", "energy_above_hull_meV_per_atom": 8, "magnetic_order": "none"}, "notes_on_the_results": {"notes": ["Without the coupling, neither edge is a threefold level that lies clear of the other bands, so no split-off energy is given."]}, "run_times": {"this_property": ["r²SCAN+SOC single point with band energies (12 atoms, 48 k-points, with a search for the band edges over many further k-points): 41 s on 16 vCPUs (Intel Xeon)."]}}